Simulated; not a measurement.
{"formula": "Sr8AgGa2", "space_group": "Cm", "property": "Bader charges", "method": {"name": "r²SCAN, with Bader's analysis of the density", "program": "our DFT code", "known_error": "In our tests on over 100 crystals, our DFT code's and VASP's mean charges of an element differed by 0.01 e in the median, and by about 0.3 e at most, in perchlorates, where our DFT code's match a calculation with all the electrons."}, "notes": ["Sites are numbered by element in the order of the structure's list, and are given only where an element's atoms differ by 0.05 e or more.", "A Bader charge is not an oxidation state: in a salt it's usually smaller, and in an alloy it also counts how the atoms share the space.", "Our own script averages the atoms' charges, and gives any maximum of the density on a bond between two like atoms of a non-metal or metalloid to those atoms."], "caution": "Some of these results are doubtful; see the notes after them.", "structure": {"cell": {"a": 9.921, "b": 14.368, "c": 6.913, "beta": 108.27}, "sites": [["Sr", "2a", 0, 0, 0], ["Sr", "2a", 0.2659, 0, 0.592], ["Sr", "4b", 0.1276, 0.2885, 0.7838], ["Sr", "4b", 0.3362, 0.3673, 0.3895], ["Sr", "4b", 0.4229, 0.1352, 0.1795], ["Ag", "2a", 0.6356, 0, 0.9924], ["Ga", "4b", 0.1345, 0.1862, 0.3009]], "relaxed_in": "r²SCAN", "starting_structure": "a calculated one from the Alexandria database"}, "values": {"mean_charges_e": null}, "ground_state": {"method": "r²SCAN", "program": "our DFT code", "energy_above_hull_meV_per_atom": 87, "magnetic_order": "ferromagnetic", "kind_of_order_is_decided_in_this_method": false}, "notes_on_the_results": {"notes": ["A run for this analysis departs from the ground state's: a moment differs by 1.76 μB. So one of the two isn't converged, or they are in different states. For that reason its figures, which follow, don't count as the crystal's values.", "Bader charges, in e, as each element's mean: Sr +0.95, Ag −2.16 and Ga −2.70.", "Where an element's atoms differ, their charges by site are: Sr1 +0.96, Sr2 +1.02, Sr3 +0.97, Sr4 +0.90 and Sr5 +0.92.", "The atoms' regions have mean volumes, in Å³, of: Sr 33.8, Ag 63.2 and Ga 67.0.", "The remaining notes are on the crystal's structure and ground state.", "The magnetic order is undecided, since no order with opposed spins was tried. DFT often gives a metal weak moments that the real one lacks, so this one's may not be real."]}, "run_times": {"this_property": ["Our DFT code, r²SCAN single point with Bader charges (11 atoms, 200 k-points, spin-polarised): 26 min on 16 vCPUs (Intel Xeon)."]}}